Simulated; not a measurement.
{"formula": "Cs3BiF8", "space_group": "P6_3mc", "property": "orbital make-up of the electronic states", "method": {"name": "r²SCAN, with Löwdin's projections of the states", "program": "our DFT code", "known_error": "In our tests on 61 crystals, our DFT code and VASP agreed within 0.05 eV on a centre and 1 point on a share nine times in ten, but another choice of orbitals often changes a share by 10 to 60% of itself, and typically moves a centre by 0.1 eV, or by 0.3 for an early metal's d and 0.7 for a metal's p."}, "notes": ["Our DFT code projects the states on free atoms' orbitals, made orthogonal by Löwdin's method, and our own script averages over energy, so counts and shares are approximate.", "A shell's centre is the mean energy of the middle 80% of its filled states, over all its element's atoms, and its marks are the means around their 10% and 90% points. Its count includes its share of the bonds, so a formally empty shell has one too.", "What a shell has below the lowest energy that is counted, as in the 2s bands of N, O and F, is left out, so its count can be short.", "Energies are from the valence-band top, and states are counted down to −12 eV, or −17 for Cs 5p and Bi 6s. A shell may have gaps between its marks, so its centre is a mean and needn't be a level. Weight in a distant band can pull a mark far out, and the centre too.", "The shares of the highest filled and the lowest empty state are means over any states that are degenerate with them. Those within 0.3 eV can differ, since a flatter band nearby can outweigh that state.", "The rest of the states lies in shells that aren't named, such as most elements' outer s, or in no orbital, as between the atoms. Most metals' empty p shells aren't projected on, so their neighbours' counts and shares take in part of that weight.", "The empty d shell of Cs isn't projected on, so the other atoms' shares take in part of that weight.", "These states are calculated without spin–orbit coupling, which would split Bi 6p and Cs 5p.", "The remaining notes are on the crystal's structure and ground state.", "The gap of a halide in r²SCAN is typically 25 to 35% too narrow, by our tests."], "values": {"filled_shells": {"Cs 5p": {"electrons_per_atom": 5.9, "centre_eV": -5.54, "lower_mark_eV": -6.0, "upper_mark_eV": -4.2}, "Bi 6s": {"electrons_per_atom": 1.0, "centre_eV": -9.72, "lower_mark_eV": -9.7, "upper_mark_eV": -9.7}, "Bi 6p": {"electrons_per_atom": 0.8, "centre_eV": -5.12, "lower_mark_eV": -5.8, "upper_mark_eV": -4.9}, "F 2p": {"electrons_per_atom": 5.6, "centre_eV": -2.9, "lower_mark_eV": -5.2, "upper_mark_eV": -0.8}}, "shares_within_0.3_eV_of_the_valence_band_top_percent": {"F 2p": 95, "the rest": 5}, "shares_within_0.3_eV_of_the_conduction_band_bottom_percent": {"F 2p": 55, "Bi 6s": 38, "the rest": 6}, "shares_of_the_highest_filled_state_percent": {"F 2p": 98, "the rest": 2}, "shares_of_the_lowest_empty_state_percent": {"F 2p": 52, "Bi 6s": 34, "the rest": 14}}, "structure": {"cell": {"a": 9.063, "c": 7.013}, "sites": [["Cs", "6c", 0.1572, 0.8428, 0], ["Bi", "2b", "1/3", "2/3", 0.4964], ["F", "2a", 0, 0, 0.2542], ["F", "2b", "1/3", "2/3", 0.7925], ["F", "6c", 0.2069, 0.7931, 0.5754], ["F", "6c", 0.4342, 0.5658, 0.3087]], "relaxed_in": "r²SCAN", "starting_structure": "a calculated one from the Alexandria database"}, "ground_state": {"method": "r²SCAN", "program": "our DFT code", "energy_above_hull_meV_per_atom": 0, "magnetic_order": "none"}, "notes_on_the_results": {"notes": ["The highest energy at which Cs 5p holds most of the states is −5.25 eV, and the next band begins 0.05 eV above that."]}, "run_times": {"this_property": ["Our DFT code, r²SCAN single point with density of states (24 atoms, 4×4×4 k-mesh, 392-point k-mesh for the density of states): 33 s on 16 vCPUs (AMD EPYC)."]}}